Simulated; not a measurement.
{"series": "Binding of H₂PO₄⁻, to give Ce(III) with n × phosphate, at a net charge of +3 − n", "what_changes": "the number of ligands, n", "about": "These values are gathered from the members' own records, and the series may have further members that aren't given here. A pair of members is compared in the methods that have both. The methods disagree on it if two put it in opposite orders, each by more than any stated margin, and it's otherwise too close to tell if one is within that margin. Signs are counted likewise. A percentage is null where the mean size is within the margin. Agreement between methods doesn't show that they're right.", "quantities": [{"quantity": "log₁₀ K of binding, with 12 outer waters", "methods_and_checks": ["Single points in def2-TZVPD and SMD water, with any CCSD(T) in a local approximation (DLPNO) and near its basis limit, on B3LYP-D4's structures and vibrations of the lowest forms that a learned potential proposed, at 25 °C. Any CCSD(T) has ωB97M-V's outer waters. All methods share their arrangements, which scatter by about 6 kJ/mol a solute, so small differences between members may be chance. Against 553 binding constants that were measured, or follow from measured constants, ωB97M-V's values with 12 outer waters were 2.5 powers of ten off on average (50% of their mean size), with a mean error of +1.8. The other methods' average misses were: PBE0-D3(BJ) 3.3, r²SCAN-D4 2.9, CCSD(T) 2.5 (on 131). Between like-charged cases that differ only in the ion or the ligand, the 2741 changes were off by 67% of their measured mean size, and 92% of the 1754 of a power of ten or more had the right sign. Within one oxidation state, the 2708 changes were off by 67% of their measured mean size, and 92% of the 1736 of a power of ten or more had the right sign. The check of ωB97M-V, whose marks were 2 powers of ten, 50% and 85%, was missed."], "members": [{"member": "n = 1", "note": "[Ce(H₂O)₈]³⁺ + H₂PO₄⁻ ⇌ [Ce(H₂PO₄)(H₂O)₇]²⁺ + H₂O.", "ωB97M-V": 1.8, "PBE0-D3(BJ)": 2.3, "r²SCAN-D4": 1.0}, {"member": "n = 2", "note": "[Ce(H₂PO₄)(H₂O)₇]²⁺ + H₂PO₄⁻ ⇌ [Ce(H₂PO₄)₂(H₂O)₆]⁺ + H₂O.", "ωB97M-V": 4.3, "PBE0-D3(BJ)": 5.1, "r²SCAN-D4": 4.6}], "agreement": {"margin": 0.5, "all methods": {"on_each_member's_sign": {"agree": 2, "disagree": 0}, "on_each_pair's_order": {"agree": 1, "disagree": 0}}, "PBE0-D3(BJ) against ωB97M-V": {"on_each_member's_sign": {"agree": 2, "disagree": 0}, "on_each_pair's_order": {"agree": 1, "disagree": 0}, "mean_difference": 0.65, "mean_absolute_difference_as_percent_of_the_mean_size": 21.3, "mean_absolute_difference_in_changes_between_members_as_percent_of_their_mean_size": 12.0}, "r²SCAN-D4 against ωB97M-V": {"on_each_member's_sign": {"agree": 2, "disagree": 0}, "on_each_pair's_order": {"agree": 1, "disagree": 0}, "mean_difference": -0.25, "mean_absolute_difference_as_percent_of_the_mean_size": 18.0, "mean_absolute_difference_in_changes_between_members_as_percent_of_their_mean_size": 44.0}}}, {"quantity": "log₁₀ K of binding, with no outer waters", "methods_and_checks": ["Single points in def2-TZVPD and SMD water, with any CCSD(T) in a local approximation (DLPNO) and near its basis limit, on B3LYP-D4's structures and vibrations of the lowest forms that a learned potential proposed, at 25 °C. Each species' form was chosen by ωB97M-V, allowing for outer waters, and so needn't be its lowest without them, or in another method. Against 553 binding constants that were measured, or follow from measured constants, ωB97M-V's values with no outer waters were 9.3 powers of ten off on average (185% of their mean size), with a mean error of +9.3. The other methods' average misses were: PBE0-D3(BJ) 10.0, r²SCAN-D4 10.1, LC-ωPBE-D3(BJ) 10.4, CCSD(T) 9.1 (on 188). Between like-charged cases that differ only in the ion or the ligand, the 2741 changes were off by 121% of their measured mean size, and 93% of the 1754 of a power of ten or more had the right sign. Within one oxidation state, the 2708 changes were off by 120% of their measured mean size, and 93% of the 1736 of a power of ten or more had the right sign. The check of ωB97M-V, whose marks were 2 powers of ten, 50% and 85%, was missed."], "members": [{"member": "n = 1", "note": "[Ce(H₂O)₈]³⁺ + H₂PO₄⁻ ⇌ [Ce(H₂PO₄)(H₂O)₇]²⁺ + H₂O.", "ωB97M-V": 4.9, "PBE0-D3(BJ)": 5.6, "r²SCAN-D4": 5.0, "LC-ωPBE-D3(BJ)": 5.1}, {"member": "n = 2", "note": "[Ce(H₂PO₄)(H₂O)₇]²⁺ + H₂PO₄⁻ ⇌ [Ce(H₂PO₄)₂(H₂O)₆]⁺ + H₂O.", "ωB97M-V": 8.7, "PBE0-D3(BJ)": 9.1, "r²SCAN-D4": 9.9, "LC-ωPBE-D3(BJ)": 9.1}, {"member": "n = 3", "note": "[Ce(H₂PO₄)₂(H₂O)₆]⁺ + H₂PO₄⁻ ⇌ [Ce(H₂PO₄)₃(H₂O)₆].", "ωB97M-V": 3.9, "PBE0-D3(BJ)": 4.1, "r²SCAN-D4": 4.9, "LC-ωPBE-D3(BJ)": 3.5}], "agreement": {"margin": 0.5, "all methods": {"on_each_member's_sign": {"agree": 3, "disagree": 0}, "on_each_pair's_order": {"agree": 2, "disagree": 0, "too_close_to_tell": 1}}, "PBE0-D3(BJ) against ωB97M-V": {"on_each_member's_sign": {"agree": 3, "disagree": 0}, "on_each_pair's_order": {"agree": 3, "disagree": 0}, "mean_difference": 0.433, "mean_absolute_difference_as_percent_of_the_mean_size": 7.4, "mean_absolute_difference_in_changes_between_members_as_percent_of_their_mean_size": 10.4}, "r²SCAN-D4 against ωB97M-V": {"on_each_member's_sign": {"agree": 3, "disagree": 0}, "on_each_pair's_order": {"agree": 2, "disagree": 0, "too_close_to_tell": 1}, "mean_difference": 0.767, "mean_absolute_difference_as_percent_of_the_mean_size": 13.1, "mean_absolute_difference_in_changes_between_members_as_percent_of_their_mean_size": 22.9}, "LC-ωPBE-D3(BJ) against ωB97M-V": {"on_each_member's_sign": {"agree": 3, "disagree": 0}, "on_each_pair's_order": {"agree": 3, "disagree": 0}, "mean_difference": 0.0667, "mean_absolute_difference_as_percent_of_the_mean_size": 5.7, "mean_absolute_difference_in_changes_between_members_as_percent_of_their_mean_size": 16.7}}}, {"quantity": "the product's shortest bond from the centre to that ligand, in Å", "methods_and_checks": ["B3LYP-D4 in C-PCM water, with no outer waters. Each species' form was chosen by ωB97M-V, allowing for outer waters, and so needn't be its lowest without them, or in another method."], "members": [{"member": "n = 1", "note": "In [Ce(H₂PO₄)(H₂O)₇]²⁺.", "B3LYP-D4": 2.389}, {"member": "n = 2", "note": "In [Ce(H₂PO₄)₂(H₂O)₆]⁺.", "B3LYP-D4": 2.416}, {"member": "n = 3", "note": "In [Ce(H₂PO₄)₃(H₂O)₆].", "B3LYP-D4": 2.454}]}]}